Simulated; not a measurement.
{"formula": "CaPtSi3", "space_group": "I4mm", "property": "shifts of the vibrations at Γ with pressure", "method": {"name": "harmonic modes at Γ, from force constants by perturbation theory in r²SCAN, in cells with 2% less and more volume, with the shape and atoms relaxed", "program": "The DFT code, with our own scripts for the modes and their slopes", "known_error": "In our only test on a metal, Sb, the slope was nearly twice the measured one, while in 14 insulators without moments, half of 62 measured slopes, all under 10 cm⁻¹ per GPa, were met within 0.4."}, "notes": ["A Grüneisen parameter is −d ln ν/d ln V, and a slope is that times the frequency over the bulk modulus, both at zero pressure and 0 K.", "In our tests, two codes' Grüneisen parameters differed by up to 0.15 for lines above 170 cm⁻¹, and mostly by up to 0.4 for those from 90 to 150, and none under 90 was compared. For a line near 90 cm⁻¹ that pressure softens fast, they were −5.9 and −4.4.", "In our tests on 20 non-magnetic metals in r²SCAN, 1.5 times the k-points along each axis changed the highest line's Grüneisen parameter by 3% or less in 18, and by 10 and 14% in the other two.", "The k-points can move a metal's low modes far: in our tests a denser mesh raised one by half in one metal, and made a large imaginary one real in another.", "The values leave out spin–orbit coupling."], "caution": "Some of these results are doubtful; see the notes after them.", "values": {"highest_mode_slope_cm-1_per_GPa": 6.2, "highest_mode_gruneisen_parameter": 1.72, "least_gruneisen_parameter_of_modes_from_50_cm-1": 0.7, "modes": [{"frequency_cm-1": 127, "symmetry": "E", "allowed_in": "Raman and infrared", "gruneisen_parameter": 0.7, "slope_cm-1_per_GPa": 0.8, "kinetic_energy_and_motion": "Si 43%, Pt 29%, Ca 28%"}, {"frequency_cm-1": 160, "symmetry": "A1", "allowed_in": "Raman and infrared", "gruneisen_parameter": 1.7, "slope_cm-1_per_GPa": 2.5, "kinetic_energy_and_motion": "Ca 77%, Pt 21%"}, {"frequency_cm-1": 168, "symmetry": "E", "allowed_in": "Raman and infrared", "gruneisen_parameter": 2.6, "slope_cm-1_per_GPa": 4.0, "kinetic_energy_and_motion": "Ca 51%, Si 49%"}, {"frequency_cm-1": 259, "symmetry": "B1", "allowed_in": "Raman", "gruneisen_parameter": 1.55, "slope_cm-1_per_GPa": 3.6, "kinetic_energy_and_motion": "Si 100%"}, {"frequency_cm-1": 268, "symmetry": "E", "allowed_in": "Raman and infrared", "gruneisen_parameter": 2.45, "slope_cm-1_per_GPa": 5.9, "kinetic_energy_and_motion": "Si 91%; stretches Si–Si"}, {"frequency_cm-1": 287, "symmetry": "A1", "allowed_in": "Raman and infrared", "gruneisen_parameter": 1.74, "slope_cm-1_per_GPa": 4.5, "kinetic_energy_and_motion": "Si 73%, Pt 18%; stretches Pt–Si"}, {"frequency_cm-1": 337, "symmetry": "E", "allowed_in": "Raman and infrared", "gruneisen_parameter": 1.56, "slope_cm-1_per_GPa": 4.8, "kinetic_energy_and_motion": "Si 91%; stretches Pt–Si and Si–Si"}, {"frequency_cm-1": 396, "symmetry": "A1", "allowed_in": "Raman and infrared", "gruneisen_parameter": 1.72, "slope_cm-1_per_GPa": 6.2, "kinetic_energy_and_motion": "Si 98%; stretches Si–Si and Pt–Si"}], "bulk_modulus_GPa": 111, "percent_change_of_axes_for_1_percent_of_volume": {"a": 0.39, "c": 0.22}}, "structure": {"cell": {"a": 4.224, "c": 9.851}, "sites": [["Ca", "2a", 0, 0, 0], ["Pt", "2a", 0, 0, 0.358], ["Si", "2a", 0, 0, 0.5994], ["Si", "4b", 0, 0.5, 0.2407]], "relaxed_in": "r²SCAN", "starting_structure": "a calculated one from the Materials Project"}, "ground_state": {"method": "r²SCAN", "program": "dft", "energy_above_hull_meV_per_atom": 12, "magnetic_order": "none"}, "notes_on_the_results": {"notes": ["In frozen waves, with the same functional and other k-points, the mode nearest to the one at 259 cm⁻¹ lies at 270, so that frequency is doubtful.", "If it's really a metal, free electrons largely hide the infrared lines.", "A separate calculation of its harmonic spectrum, by frozen waves, found no imaginary mode at its own wavevectors."]}, "run_times": {"this_property": ["r²SCAN relaxation in a fixed cell, 5 runs (5 atoms, 972 k-points): from 14 s (2 steps) to 20 s (4 steps) on 4 vCPUs (AMD EPYC), summing to 80 s.", "r²SCAN DFPT Γ-point phonons with their ground state, 3 runs (5 atoms, 972 k-points): 2.3 to 2.9 min each on 16 vCPUs (AMD EPYC), summing to 7.6 min.", "Together these used 2.1 vCPU-hours."]}}